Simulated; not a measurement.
{"formula": "Ag2PbPuCl8", "space_group": "P-1", "property": "relaxed structure and formation energy", "method": {"name": "r²SCAN+U (U = 1 eV on Pu)", "program": "dft", "known_error": "On 18 oxides and halides of Np and Pu in our tests, each left out of the fit of its elements' energies, it missed measured formation enthalpies by 0.04 eV per atom on average, but, partly against estimated enthalpies, it put some halides 0.05 to 0.27 too low."}, "notes": ["A learned potential took the relaxation's first steps, and DFT finished it. No distortion of lower symmetry was looked for, except any that an order of spins or orbitals brings, so the crystal may be unstable against one.", "The values with spin–orbit coupling rest on a further run, with no atom moved and the spins started along c. All the others leave it out. Without spin–orbit coupling, the formation energy of a compound of Pb or Bi is probably too low.", "The hull is built from a list of measured and predicted phases of these elements, in the same method. Most of those were relaxed by a learned potential and then loosely by DFT, which in a few left the potential's cell as it was.", "The energies of the metals with a U, and of O₂, F₂ and Cl₂, each have a shift that is fitted to measured formation enthalpies.", "The density takes Pu's mass number as 244.", "A label such as Cl1 counts that element's sites, in the structure's order.", "The formation energy is relative to fcc Ag, fcc Pb, Pu's fitted energy and Cl₂'s fitted energy.", "Our list of phases has no other structure of this formula, so none was compared.", "The moments on plutonium are the spins alone, without the orbital moment, which opposes the spin and is usually as large or larger. The real moments on plutonium, and their order, may be quite different, or they may vanish. With five 5f electrons plutonium's real moment is about 1 μB at most, and with six it is zero, so a larger spin here doesn't mean a larger real moment.", "Plutonium has no stable isotope, so this crystal is radioactive.", "Its gap is called direct or indirect in the zone of the magnetic cell, which is twice as large as the crystal's primitive cell and folds its bands.", "The formation energy isn't corrected for spin–orbit coupling.", "In our tests on NpO₂ and PuO₂, the gap in r²SCAN+U was 0.9 to 1.4 eV too narrow (against the measured gaps in McCleskey et al., J. Appl. Phys. 113, 013515, 2013).", "r²SCAN+U can choose the wrong magnetic order, or give one to a crystal that really has none."], "caution": "Some of these results are doubtful; see the notes after them.", "structure": {"cell": {"a": 6.246, "b": 6.456, "c": 8.475, "alpha": 91.28, "beta": 92.05, "gamma": 91.75}, "sites": [["Ag", "2i", 0.4717, 0.4809, 0.7619], ["Pb", "1a", 0, 0, 0], ["Pu", "1b", 0, 0, 0.5], ["Cl", "2i", 0.2188, 0.8259, 0.2757], ["Cl", "2i", 0.235, 0.8434, 0.7305], ["Cl", "2i", 0.2674, 0.3226, 0.5092], ["Cl", "2i", 0.2764, 0.3489, 0.018]], "relaxed_in": "r²SCAN+U (U = 1 eV on Pu)", "before_relaxation": {"source": "a calculated one from the Alexandria database", "space_group": "P-1", "cell": {"a": 6.447, "b": 6.658, "c": 8.519, "alpha": 93.75, "beta": 95.11, "gamma": 92.82}, "sites": [["Ag", "2i", 0.4475, 0.4682, 0.7722], ["Pb", "1a", 0, 0, 0], ["Pu", "1b", 0, 0, 0.5], ["Cl", "2i", 0.2105, 0.8336, 0.2807], ["Cl", "2i", 0.2228, 0.8449, 0.7322], ["Cl", "2i", 0.261, 0.3153, 0.5159], ["Cl", "2i", 0.2784, 0.3464, 0.0285]]}}, "values": {"formation_energy_eV_per_atom": -1.378, "energy_above_hull_meV_per_atom": 34, "band_gap_eV": 0.34, "gap_is_direct": false, "least_direct_gap_eV": 0.36, "density_g_per_cm3": 4.63, "volume_Å3_per_atom": 28.44, "magnetic_order": "antiferromagnetic", "kind_of_order_is_decided_in_this_method": false, "net_moment_μB_per_formula_unit": 0.0, "band_gap_with_spin_orbit_eV": 0.45, "dimensions_of_bonding": 3, "is_polar": false, "nearest_neighbours_Å": {"Ag–Cl": 2.6, "Pu–Cl": 2.63, "Pb–Cl": 2.79}, "neighbours": {"Ag": "6 Cl at 2.60 to 3.13 Å [AgCl₆ octahedron, uneven bonds, angles 78 to 109°]", "Pb": "6 Cl (2 at 2.79, 2 at 2.93 and 2 at 2.94 Å) [PbCl₆ octahedron, angles 76 to 104°]", "Pu": "6 Cl (4 at 2.63 and 2 at 2.64 Å) [PuCl₆ octahedron, angles 86 to 94°]", "Cl1 and Cl2": "1 Pu at 2.63 to 2.64 Å, 1 Ag at 2.82 to 2.83 Å and 1 Pb at 2.93 to 2.94 Å", "Cl3": "2 Ag at 2.62 and 3.13 Å and 1 Pu at 2.63 Å", "Cl4": "2 Ag at 2.60 and 2.67 Å and 1 Pb at 2.79 Å"}, "lowest_mixture_of_other_formulas": [{"formula": "Ag3Cl4", "space_group": "P-1", "share_of_atoms": 0.389, "formation_energy_eV_per_atom": -0.613, "structure_is_by_analogy": true}, {"formula": "PbCl2", "space_group": "Pnma", "share_of_atoms": 0.25, "formation_energy_eV_per_atom": -1.383, "structure_is_from": "the Materials Project"}, {"formula": "PuCl3", "space_group": "P6_3/m", "share_of_atoms": 0.222, "formation_energy_eV_per_atom": -2.461, "structure_is_from": "the Materials Project"}, {"formula": "PuCl4", "space_group": "I4_1/a", "share_of_atoms": 0.139, "formation_energy_eV_per_atom": -2.027, "structure_is_by_analogy": true}], "energy_above_that_mixture_meV_per_atom": 34}, "notes_on_the_results": {"notes": ["Through its 6 Cl, Ag shares edges with 2 Ag, and corners with 4 Pb and 4 Pu. Through its 6 Cl, Pb shares edges with 2 Pu, and corners with 8 Ag. Through its 6 Cl, Pu shares edges with 2 Pb, and corners with 8 Ag.", "The magnetic order is undecided, since the lowest states are too close to rank with confidence.", "Occupations of the f shells' natural orbitals, out of 1 for each spin, with U = 1 eV on Pu: Pu, majority 0.99 × 4, 0.25, 0.22, 0.13 and minority 0.10 × 2, 0.08, 0.03 × 3, 0.00. These 5f orbitals are found without spin–orbit coupling, which would mix them, so the real states are combinations of them.", "The electrons with a U may settle in several states, and this is the lowest that a search found in this cell.", "Spin–orbit coupling changes the gap by at most a third, and on average narrows the direct gaps by under a third of the least one, so the bands are taken not to be inverted by it."]}, "run_times": {"relaxation_and_ground_state": ["The learned potential PET-OMat, first guess at the structure, which DFT may not use (12 atoms): 8 s on 4 vCPUs (AMD EPYC).", "r²SCAN+U single point, 2 runs (12 atoms, 30 k-points, spin-polarised): 2.0 to 2.9 min each on 4 vCPUs (Intel Xeon).", "r²SCAN+U single point, 15 runs (spin-polarised): from 14 s (12 atoms, 64 k-points, light settings) to 1.9 min (12 atoms, 120 k-points) on 16 vCPUs, summing to 10 min.", "r²SCAN+U search for the lowest filling of the orbitals, 2 runs (spin-polarised, light settings): 45 s (24 atoms, 4 k-points) and 5.4 min (12 atoms, 8 k-points) on 4 vCPUs (Intel Xeon).", "r²SCAN+U relaxation, 2 runs (12 atoms, 60 k-points, spin-polarised): 1.9 min (2 steps) and 7.6 min (18 steps) on 16 vCPUs (Intel Xeon).", "r²SCAN+U single point with band energies, 4 runs (24 atoms, spin-polarised): from 45 s (18 k-points, bands at 17 k-points) to 12 min (60 k-points, bands at 141 k-points) on 16 vCPUs, summing to 15 min.", "r²SCAN+U+SOC single point with band energies, 2 runs (24 atoms, 18 k-points): 13 min (bands at 17 k-points) and 2.8 h (with a search for the band edges over many further k-points) on 16 vCPUs (Intel Xeon).", "Together these used 58 vCPU-hours."]}}